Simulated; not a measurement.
{"property": "hyperfine couplings of a paramagnetic defect, as ESR and ENDOR would see them", "host": "Hf₀.₅Zr₀.₅O₂ in hafnia's polar orthorhombic form, with Hf and Zr in alternate (001) planes", "formula": "HfZrO4", "defect": "Al on a site of Hf next to Al on a site of Zr", "symbol": "Al_Hf–Al_Zr", "charge": -1, "spin_S": "1/2", "method": "Every coupling is calculated by DFT, and not measured, in the plane-wave PAW program VASP 6.6.1 (a patched build), with the tensors as in Szász, Hornos, Marsman and Gali (Phys. Rev. B 88, 075202). Each is under its method's name: the screened hybrid HSE06; DD-PBE0, an unscreened hybrid with a share of 1/ε∞ = 0.205 of exact exchange (with ε∞ from r²SCAN in our DFT code); the meta-GGA r²SCAN; or the GGA PBEsol. With less exact exchange a trapped carrier tends to spread further. The cell has 144 sites, on r²SCAN's lattice from our DFT code, with the Γ point alone, a cutoff of 400 eV and the PAW files Al_GW, Hf_sv, O and Zr_sv_GW. The starting structure and the spin came from an earlier search over sites, shapes and spins, in r²SCAN and HSE06 in our DFT code. HSE06 relaxed it at that spin, aiming at forces under 0.05 eV/Å. Each method was then made self-consistent at that one structure and spin, from HSE06's orbitals. The contact term includes VASP's perturbative term for the core's polarisation at O, which VASP finds with a GGA's potential in every method. It leaves out the frozen core's polarisation at Al, Hf and Zr. No quadrupole coupling is given for Hf, as the field gradient there depends too much on the PAW file or on spin–orbit coupling. The calculation is scalar-relativistic, with no spin–orbit coupling, and so has no g shift and no orbital term. It has no vibrations either. Nuclear spins, moments and abundances are from EasySpin's table, after Stone (IAEA INDC(NDS)-0658 and 0650).", "lab_check": "For nuclei other than transition-metal guests' own, the method passed its check against 73 measured couplings of 45 centres: HSE06's median error in a coupling's size was 7%, with 65 within 30%. DD-PBE0's was 7%, r²SCAN's 10% and PBEsol's 19%. HSE06's median error in 16 measured quadrupole couplings' sizes was 8%, and 58 of 71 centres had the point group of their source's model. Signs weren't checked, and many of the measured values were read from abstracts or from others' tables. Another 8 measured centres have no finished calculation.", "known_error": "In tests in HSE06 on a few centres, the largest coupling of the atom with the most spin changed by up to 7% in a cell twice as large (5 centres, in SiC, AlN, Si₃N₄ and HfO₂), by up to 3% with a higher cutoff and finer grids (9 centres), and by under 1% when relaxed further (10). In the first two of those tests, weaker couplings changed by up to 11% and 6%. All of those were at the Γ point. For five more centres in smaller cells of InGaZnO₄, In₂O₃ and ZnO, three of them at a mean-value point, the higher cutoff and finer grids changed none by over 4%. In narrower gaps the spin reaches further, and the errors are larger: for Se⁺ in Si, in PBEsol, 512 sites on a mesh changed the nearest Si's coupling by about 20%, and a weaker one by over a factor of two. Each PAW file was tested on a few small radicals or free ions, against all-electron X2C in PySCF in the same functional, with the coupling's operator by our own code. Each isotope below has VASP's error in a for the worst test with s-like spin, and for the worst with pure p or d spin, whose a comes from polarisation alone, where there was such a test. Those errors are percentages of the all-electron HSE06 value, and a positive one lies on the side away from zero. With p or d spin, much of r²SCAN's and PBEsol's difference from HSE06 in a is this error in the core's treatment, so b and the atoms' spins compare the functionals more fairly. The field gradients weren't tested in that way. Quadrupole couplings of B, Zn, Ga, Ge and In may be somewhat off. Searching 61 defects again, with three times the random moves, found a lower state at 7 of their 183 stable charges (4%).", "definitions": "Couplings are for H = S·A·I, with the state's whole spin S, and include the sign of the isotope's magnetic moment. The isotropic part a is the contact term. The axial part b is half of the dipolar principal value of largest size, so an axial tensor has a + 2b along its axis and a − b across it. At g = 2, 28.0 MHz splits a line by 1 mT. Vzz is the electric field gradient's principal value of largest size, and η is |Vxx − Vyy|/|Vzz|. In the methods other than HSE06, b and Vzz are from the principal values whose axes lie nearest to HSE06's. An atom's spin is the net spin, in electrons, of all the space that is nearer to it than to any other atom, so a vacancy's is shared among its neighbours. The parts by angular momentum are those within its PAW sphere, which misses much of a diffuse orbital and can take in some of a neighbour's. Places are in Å from the defect's middle. They and the axes are in the Cartesian frame of the primitive cell below. A small v is a vacancy.", "notes": ["In the search this charge was never the lowest, at any Fermi level in the gap, so it would be seen only out of equilibrium, as after light or irradiation.", "The quadrupole coupling of Al may be somewhat too small, through its PAW file.", "A small a of Zr is rough, and wasn't used in finding the point group. The couplings were calculated with VASP's fine grid doubled. "], "structure_in_HSE06": {"in_words": "One Al lies 0.39 Å from a 7-fold site of Hf, with 6 O at 1.85 to 1.99 Å. One Al lies on a 7-fold site of Zr, with 6 O at 1.90 to 2.16 Å. Those two atoms are 4.26 Å apart.", "atoms_as_element_x_y_z_spin": ["Al 1.73 -0.11 -1.24 -0.01", "Al -1.73 0.11 1.24 0.00", "O 0.38 -1.17 -0.54 0.00", "O -2.14 1.00 2.88 0.00", "O -0.73 1.53 0.45 0.00", "O 1.96 0.94 0.34 0.01", "O 3.07 1.00 -2.11 0.10", "O 2.83 -1.32 -0.17 0.00", "O 2.38 -1.32 -2.65 0.00", "O -0.30 -0.94 2.15 0.00", "O 0.64 1.31 -2.12 0.84", "O -2.38 -1.19 -0.11 0.00", "O -3.28 1.02 0.39 0.00", "O -2.86 -1.34 2.38 0.00", "O -0.37 -1.21 -2.92 0.02"]}, "spin_on_all_atoms_by_element": {"HSE06": {"Al": -0.01, "Hf": -0.01, "O": 1.03, "Zr": -0.01}, "DD-PBE0": {"Al": -0.01, "Hf": -0.01, "O": 1.03, "Zr": -0.01}, "r²SCAN": {"Al": -0.01, "Hf": -0.01, "O": 1.03, "Zr": -0.01}, "PBEsol": {"Al": -0.01, "Hf": -0.01, "O": 1.02, "Zr": -0.01}}, "isotopes": {"²⁷Al": {"I": "5/2", "γ/2π_MHz/T": 11.103, "Q_barn": 0.1466, "natural_abundance_percent": 100.0, "tests_on_radicals": {"with s-like spin": {"all_electron_a_in_HSE06_MHz": 640, "VASP's_error_percent": {"HSE06": -1, "r²SCAN": -5, "PBEsol": 0}}, "with pure p spin": {"all_electron_a_in_HSE06_MHz": -118, "VASP's_error_percent": {"HSE06": 4, "r²SCAN": 11, "PBEsol": -4}}, "VASP's_error_in_b_in_HSE06_percent": 0}}, "¹⁷O": {"I": "5/2", "γ/2π_MHz/T": -5.774, "Q_barn": -0.0256, "natural_abundance_percent": 0.038, "tests_on_radicals": {"with s-like spin": {"all_electron_a_in_HSE06_MHz": -275, "VASP's_error_percent": {"HSE06": 3, "r²SCAN": 15, "PBEsol": 6}}, "with pure p spin": {"all_electron_a_in_HSE06_MHz": -58.8, "VASP's_error_percent": {"HSE06": 5, "r²SCAN": 69, "PBEsol": 19}}, "VASP's_error_in_b_in_HSE06_percent": 2}}, "¹⁷⁷Hf": {"I": "7/2", "γ/2π_MHz/T": 1.728, "Q_barn": 3.37, "natural_abundance_percent": 18.6, "tests_on_radicals": {"with pure d spin": "none", "with s-like spin": {"all_electron_a_in_HSE06_MHz": 511, "VASP's_error_percent": {"HSE06": 10, "r²SCAN": 10, "PBEsol": 12}}, "VASP's_error_in_b_in_HSE06_percent": -7}}, "⁹¹Zr": {"I": "5/2", "γ/2π_MHz/T": -3.975, "Q_barn": -0.176, "natural_abundance_percent": 11.22, "tests_on_radicals": {"with pure d spin": {"all_electron_a_in_HSE06_MHz": 241, "VASP's_error_percent": {"HSE06": 16, "r²SCAN": 58}}, "with s-like spin": {"all_electron_a_in_HSE06_MHz": -255, "VASP's_error_percent": {"HSE06": -12, "r²SCAN": -9, "PBEsol": -10}}, "VASP's_error_in_b_in_HSE06_percent": 0}}}, "about_the_shells": "No symmetry was imposed on the runs. The approximate point group has those of the crystal's operations that keep the nearby atoms within 0.07 Å (0.2 Å in a flexible network, if its bonds match), and the main spins and their couplings within 15%, in HSE06 or on a mesh if one was run. Spins and tensors are averaged over it, since the supercell and its k-point often have less symmetry than the defect. Where they split like nuclei by more than that, the group found is too low. A shell is the nuclei of one element that lie about as far from the defect's middle and whose principal values match within about 5% of the largest, by symmetry or by chance. Its values are their mean, and its place, neighbours and axis are those of one of them. Only the defect's own atoms, those with the most spin and the most strongly coupled are given, and none that lies nearly as close to the defect's image in the next cell. The values are for one frozen structure, whose spin can be gathered on fewer atoms than ESR finds. A real centre that hops or tunnels between like distortions shows their average, and one on another of the host's sites may differ.", "approximate_point_group": "C1", "shells": [{"nucleus": "²⁷Al", "count": 1, "role": "the defect's own", "place_Å": "1.73 -0.11 -1.24", "from_the_nearest_atom_with_the_most_spin_Å": 1.99, "neighbours": "6 O at 1.85 to 1.99 Å", "spin_on_each_atom": {"HSE06": -0.008, "DD-PBE0": -0.008, "r²SCAN": -0.009, "PBEsol": -0.007}, "spin_in_its_sphere_in_HSE06": {"s": -0.003, "p": -0.004, "d": -0.001}, "isotropic_a_MHz": {"HSE06": -22.4, "DD-PBE0": -22.2, "r²SCAN": -22.1, "PBEsol": -20.6}, "axial_b_MHz": {"HSE06": 0.88, "DD-PBE0": 0.86, "r²SCAN": 0.68, "PBEsol": 0.59}, "principal_values_in_HSE06_MHz": [-23.4, -23.1, -20.6], "axis_of_b_in_HSE06": "-0.56 0.76 -0.33", "quadrupole_coupling_eQVzz/h_MHz": {"HSE06": -5.91, "DD-PBE0": -5.79, "r²SCAN": -5.36, "PBEsol": -5.04}, "η_in_HSE06": 0.77}, {"nucleus": "²⁷Al", "count": 1, "role": "the defect's own", "place_Å": "-1.73 0.11 1.24", "from_the_nearest_atom_with_the_most_spin_Å": 4.28, "neighbours": "6 O at 1.90 to 2.16 Å", "spin_on_each_atom": {"HSE06": 0.0, "DD-PBE0": 0.0, "r²SCAN": 0.0, "PBEsol": 0.0}, "isotropic_a_MHz": {"HSE06": -0.1, "DD-PBE0": -0.12, "r²SCAN": -0.17, "PBEsol": -0.35}, "axial_b_MHz": {"HSE06": 0.22, "DD-PBE0": 0.22, "r²SCAN": 0.21, "PBEsol": 0.18}, "principal_values_in_HSE06_MHz": [0.34, -0.34, -0.31], "axis_of_b_in_HSE06": "-0.51 -0.25 0.82", "quadrupole_coupling_eQVzz/h_MHz": {"HSE06": 3.33, "DD-PBE0": 3.31, "r²SCAN": 3.17, "PBEsol": 3.27}, "η_in_HSE06": 0.46}, {"nucleus": "¹⁷O", "count": 1, "role": "the one with the most spin in HSE06", "place_Å": "0.64 1.31 -2.12", "neighbours": "1 Al at 1.99 Å, 1 Zr at 2.40 Å and 1 Hf at 2.42 Å", "spin_on_each_atom": {"HSE06": 0.835, "DD-PBE0": 0.811, "r²SCAN": 0.759, "PBEsol": 0.629}, "spin_in_its_sphere_in_HSE06": {"s": 0.012, "p": 0.675}, "isotropic_a_MHz": {"HSE06": -50.0, "DD-PBE0": -45.6, "r²SCAN": -94.8, "PBEsol": -26.8}, "core's_part_of_a_in_HSE06_MHz": 107, "axial_b_MHz": {"HSE06": -125, "DD-PBE0": -122, "r²SCAN": -115, "PBEsol": -93.3}, "principal_values_in_HSE06_MHz": [-299, 74.9, 74.6], "axis_of_b_in_HSE06": "0.84 0.48 0.25", "quadrupole_coupling_eQVzz/h_MHz": {"HSE06": -13.6, "DD-PBE0": -13.2, "r²SCAN": -12.1, "PBEsol": -9.26}, "η_in_HSE06": 0.24}, {"nucleus": "¹⁷O", "count": 1, "place_Å": "3.07 1.00 -2.11", "from_the_nearest_atom_with_the_most_spin_Å": 2.46, "neighbours": "1 Al at 1.95 Å, 1 Hf at 2.04 Å and 1 Zr at 2.17 Å", "spin_on_each_atom": {"HSE06": 0.096, "DD-PBE0": 0.108, "r²SCAN": 0.131, "PBEsol": 0.17}, "spin_in_its_sphere_in_HSE06": {"s": 0.003, "p": 0.085}, "isotropic_a_MHz": {"HSE06": -19.4, "DD-PBE0": -19.1, "r²SCAN": -26.2, "PBEsol": -15.6}, "core's_part_of_a_in_HSE06_MHz": 13.9, "axial_b_MHz": {"HSE06": -16.6, "DD-PBE0": -18.5, "r²SCAN": -21.9, "PBEsol": -26.7}, "principal_values_in_HSE06_MHz": [-52.7, -2.98, -2.6], "axis_of_b_in_HSE06": "0.94 -0.34 0.08", "quadrupole_coupling_eQVzz/h_MHz": {"HSE06": -1.25, "DD-PBE0": -1.26, "r²SCAN": -1.33, "PBEsol": -1.75}, "η_in_HSE06": 0.38}, {"nucleus": "¹⁷O", "count": 1, "place_Å": "-2.03 1.00 -2.21", "from_the_nearest_atom_with_the_most_spin_Å": 2.69, "neighbours": "2 Hf at 2.00 to 2.19 Å and 1 Zr at 2.14 Å", "spin_on_each_atom": {"HSE06": 0.048, "DD-PBE0": 0.052, "r²SCAN": 0.062, "PBEsol": 0.08}, "spin_in_its_sphere_in_HSE06": {"s": 0.002, "p": 0.043}, "isotropic_a_MHz": {"HSE06": -9.87, "DD-PBE0": -9.37, "r²SCAN": -12.8, "PBEsol": -6.76}, "core's_part_of_a_in_HSE06_MHz": 7.13, "axial_b_MHz": {"HSE06": -8.66, "DD-PBE0": -9.28, "r²SCAN": -10.8, "PBEsol": -12.8}, "principal_values_in_HSE06_MHz": [-27.2, -1.29, -1.13], "axis_of_b_in_HSE06": "0.99 -0.12 0.05", "quadrupole_coupling_eQVzz/h_MHz": {"HSE06": 1.81, "DD-PBE0": 1.78, "r²SCAN": 1.7, "PBEsol": 1.66}, "η_in_HSE06": 0.65}, {"nucleus": "¹⁷⁷Hf", "count": 1, "place_Å": "-1.25 2.59 -1.28", "from_the_nearest_atom_with_the_most_spin_Å": 2.42, "neighbours": "7 O at 2.00 to 2.42 Å", "spin_on_each_atom": {"HSE06": -0.008, "DD-PBE0": -0.007, "r²SCAN": -0.008, "PBEsol": -0.006}, "spin_in_its_sphere_in_HSE06": {"d": -0.007}, "isotropic_a_MHz": {"HSE06": -10.9, "DD-PBE0": -10.7, "r²SCAN": -11.4, "PBEsol": -10.3}, "axial_b_MHz": {"HSE06": -0.39, "DD-PBE0": -0.36, "r²SCAN": -0.38, "PBEsol": -0.31}, "principal_values_in_HSE06_MHz": [-11.7, -10.8, -10.3], "axis_of_b_in_HSE06": "-0.61 0.75 0.24"}, {"nucleus": "¹⁷O", "count": 1, "place_Å": "-0.37 -1.21 -2.92", "from_the_nearest_atom_with_the_most_spin_Å": 2.83, "neighbours": "2 Zr at 2.00 to 2.10 Å and 1 Hf at 2.03 Å", "spin_on_each_atom": {"HSE06": 0.016, "DD-PBE0": 0.016, "r²SCAN": 0.018, "PBEsol": 0.021}, "spin_in_its_sphere_in_HSE06": {"s": 0.001, "p": 0.014}, "isotropic_a_MHz": {"HSE06": -3.5, "DD-PBE0": -3.16, "r²SCAN": -3.81, "PBEsol": -1.59}, "core's_part_of_a_in_HSE06_MHz": 2.35, "axial_b_MHz": {"HSE06": -3.14, "DD-PBE0": -3.22, "r²SCAN": -3.48, "PBEsol": -3.54}, "principal_values_in_HSE06_MHz": [-9.77, -0.42, -0.32], "axis_of_b_in_HSE06": "0.46 0.86 0.22", "quadrupole_coupling_eQVzz/h_MHz": {"HSE06": -1.12, "DD-PBE0": -1.12, "r²SCAN": -1.16, "PBEsol": -1.05}, "η_in_HSE06": 0.95}, {"nucleus": "⁹¹Zr", "count": 1, "place_Å": "1.11 2.67 -4.04", "from_the_nearest_atom_with_the_most_spin_Å": 2.4, "neighbours": "7 O at 2.01 to 2.40 Å", "spin_on_each_atom": {"HSE06": -0.007, "DD-PBE0": -0.007, "r²SCAN": -0.007, "PBEsol": -0.006}, "spin_in_its_sphere_in_HSE06": {"s": -0.001, "d": -0.005}, "isotropic_a_MHz": {"HSE06": 5.65, "DD-PBE0": 5.81, "r²SCAN": 4.97, "PBEsol": 4.05}, "axial_b_MHz": {"HSE06": -0.27, "DD-PBE0": -0.31, "r²SCAN": -0.32, "PBEsol": -0.47}, "principal_values_in_HSE06_MHz": [6.1, 5.73, 5.11], "axis_of_b_in_HSE06": "-0.02 -0.50 0.86", "quadrupole_coupling_eQVzz/h_MHz": {"HSE06": -51.9, "DD-PBE0": -51.3, "r²SCAN": -49.2, "PBEsol": -46.5}, "η_in_HSE06": 0.43}], "agreement_between_methods": {"about": "Each is against HSE06. The overlap is 1 − Σ|s − s′|/Σ(|s| + |s′|) over all atoms, and is 1 where their spins are the same. The counts and the mean are over the shells above that have a principal value of 5 MHz or more in HSE06, and the mean is of the changes' sizes, in the principal value whose axis lies nearest to that of HSE06's largest. DD-PBE0 has nearly HSE06's share of exact exchange in this host, so their agreement is little test.", "DD-PBE0": {"overlap_of_the_atoms'_spins": 0.98, "shells_with_the_same_sign_of_a": "7 of 7", "same_strongest_shell": true, "mean_change_in_the_largest_principal_value_percent": 3}, "r²SCAN": {"overlap_of_the_atoms'_spins": 0.93, "shells_with_the_same_sign_of_a": "7 of 7", "same_strongest_shell": true, "mean_change_in_the_largest_principal_value_percent": 13}, "PBEsol": {"overlap_of_the_atoms'_spins": 0.8, "shells_with_the_same_sign_of_a": "7 of 7", "same_strongest_shell": true, "mean_change_in_the_largest_principal_value_percent": 18}}, "host_crystal": {"space_group": "Pc", "primitive_cell_Å": ["0.0000 5.0511 0.0000", "-0.0077 0.0000 5.0781", "5.2654 0.0000 -0.0080"], "supercell_matrix": [[-2, 1, -1], [1, -2, -1], [-1, -2, 1]], "nearest_image_Å": 12.5}, "run_times": ["a rough start in PBEsol or PBEsol+U, an HSE06 relaxation, and the couplings in HSE06 and then in the three other methods, in VASP (144 atoms): 7,395 s on 16 vCPUs (AMD EPYC)."]}